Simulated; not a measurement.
{"formula": "La4Sb2N2Se", "space_group": "C2/m", "property": "plasma frequency and Fermi velocity", "method": {"name": "r²SCAN+rVV10", "program": "The DFT code and BoltzTraP2 26.3.1", "known_error": "In our tests on 28 metals, its plasma frequencies missed the measured ones by 13% in the median and were mostly too high, most of all in the magnets Fe and FeSn, at 1.7 and 2.6 times the measured."}, "notes": ["BoltzTraP2 interpolated the bands from 614 irreducible k-points. The sums over the Fermi surface are at 300 K, without spin–orbit coupling. The plasma frequency is Drude's, unscreened. All electrons are taken to have one mean free path λ, which isn't calculated. Correlations that make electrons heavier are left out."], "caution": "Some of these results are doubtful; see the notes after them.", "structure": {"cell": {"a": 15.978, "b": 4.367, "c": 8.581, "beta": 118.79}, "sites": [["La", "4i", 0.2249, 0, 0.1405], ["La", "4i", 0.4784, 0, 0.2271], ["Sb", "4i", 0.1009, 0, 0.5647], ["N", "4i", 0.3241, 0, 0.013], ["Se", "2a", 0, 0, 0]], "relaxed_in": "r²SCAN+rVV10", "starting_structure": "a calculated one from the Alexandria database"}, "values": {"plasma_frequency_eV": 1.19, "rms_fermi_velocity_1e5_m_per_s": 3.14, "resistivity_times_mean_free_path_1e-16_ohm_m2": 115, "lowest_plasma_frequency_eV": 0.83, "highest_plasma_frequency_eV": 1.52, "resistivity_times_mean_free_path_along_best_axis_1e-16_ohm_m2": 76.5, "resistivity_times_mean_free_path_along_worst_axis_1e-16_ohm_m2": 201}, "ground_state": {"method": "r²SCAN+rVV10", "program": "dft", "energy_above_hull_meV_per_atom": 44, "magnetic_order": "none"}, "notes_on_the_results": {"notes": ["The plasma frequency is 1.52 eV along b, 1.13 normal to the bc plane and 0.83 along c, with a root mean square of 1.19. On their own k-mesh, these sums have 0.16 states per eV and atom at the Fermi level.", "The resistivity times λ is 76.5 × 10⁻¹⁶ Ω m² along b, 124 at 12° from the normal to the bc plane and 201 at 12° from c, with a harmonic mean of 115.", "In this method it has few carriers, whose number rests on a slight overlap of the bands, so these figures are only rough.", "The remaining notes are on the crystal's structure and ground state.", "The ground state's bands, in r²SCAN+rVV10, touch or overlap only slightly, and that functional can close a real gap."]}, "run_times": {"this_property": ["r²SCAN+rVV10 single point with band energies, 5 runs (9 atoms, 200 k-points): from 13 s (bands at 85 k-points) to 33 s (bands at 614 k-points) on 16 vCPUs (AMD EPYC), summing to 1.7 min.", "BoltzTraP2, band interpolation and Boltzmann transport, 3 runs (9 atoms, 3 bands): from 2 s (85 irreducible k-points) to 4 s (239 irreducible k-points) on 4 vCPUs (AMD EPYC), summing to 8 s.", "Together these used 27 vCPU-minutes."]}}